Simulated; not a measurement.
{"formula": "K2TlCeS4", "space_group": "P2/m", "property": "magnetic ground state among collinear orders", "method": {"name": "r²SCAN+rVV10", "program": "dft", "known_error": "On compounds of Ce, Yb and the actinides in our tests, it told rightly whether a magnet has a net moment or is an antiferromagnet in 29 of 41, and gave moments to 30 of 43 that have no magnetic order. Its competing phases and elements may have used any of our builds. Put on one zero, their energies agreed within 0.13 meV per atom in nine of ten, but about one magnetic run in fifty ended in another state."}, "notes": ["The moments are spins alone, and a site's is that within a sphere whose radius is about 0.4 of its atom's shortest bond.", "The values with spin–orbit coupling rest on a further run, with no atom moved and the spins started along c. All the others leave it out. A small change in Ce's spin doesn't show that the coupling matters little.", "The polarisation is averaged over about 0.1 eV.", "r²SCAN leaves the 4f electron of trivalent Ce at the Fermi level, which can make an insulator a metal. A partly filled 4f shell has several states in r²SCAN, and a calculation can end in one that is up to 0.1 eV per atom above the lowest.", "r²SCAN+rVV10 can give a metal moments that are too large, or that the real one lacks, and can choose the wrong order.", "The moment on Ce is the spin alone, without the orbital moment, which opposes the spin and is usually larger."], "caution": "Some of these results are doubtful; see the notes after them.", "structure": {"cell": {"a": 7.103, "b": 4.093, "c": 7.727, "beta": 108.73}, "sites": [["K", "1a", 0, 0, 0], ["K", "1e", 0.5, 0.5, 0], ["Tl", "1f", 0, 0.5, 0.5], ["Ce", "1g", 0.5, 0, 0.5], ["S", "2m", 0.2316, 0, 0.7057], ["S", "2n", 0.269, 0.5, 0.2864]], "relaxed_in": "r²SCAN+rVV10", "starting_structure": "a calculated one from the Alexandria database"}, "values": {"magnetic_order": "ferromagnetic", "kind_of_order_is_decided_in_this_method": false, "net_moment_μB_per_formula_unit": 0.71, "magnetisation_T": 0.039, "site_moments_μB": {"Ce": 0.73}, "spin_polarisation_at_fermi_level_percent": 77, "with_spin_orbit": {"sizes_of_spin_moments_μB": {"Ce": 0.72}, "net_spin_moment_μB_per_formula_unit": 0.71}, "without_it_on_the_same_k_points": {"sizes_of_spin_moments_μB": {"Ce": 0.74}, "net_spin_moment_μB_per_formula_unit": 0.72}, "list_of_orders": [{"order": "spins opposed in none of the Ce–Ce pairs at 4.09 Å, half at 7.10 Å and all at 7.73 Å", "energy_meV_per_magnetic_atom": 0.0}, {"order": "spins opposed in none of the Ce–Ce pairs at 4.09 Å, half at 7.10 Å and none at 7.73 Å", "energy_meV_per_magnetic_atom": 0.0}, {"order": "spins opposed in none of the Ce–Ce pairs at 4.09 Å, none at 7.10 Å and half at 7.73 Å", "energy_meV_per_magnetic_atom": 0.0}, {"order": "spins opposed in none of the Ce–Ce pairs at 4.09 Å, none at 7.10 Å and all at 7.73 Å", "energy_meV_per_magnetic_atom": 0.0}, {"order": "parallel spins", "energy_meV_per_magnetic_atom": 0}, {"order": "spins opposed in all of the Ce–Ce pairs at 4.09 Å, none at 7.10 Å and all at 7.73 Å", "energy_meV_per_magnetic_atom": 3.2}]}, "ground_state": {"method": "r²SCAN+rVV10", "program": "dft", "energy_above_hull_meV_per_atom": 56}, "notes_on_the_results": {"notes": ["By their coarse meshes of k-points, the list's energies can be several meV off.", "The magnetic order is undecided, since the lowest states are too close to rank with confidence. One of them has opposed spins and no net moment, and the values are for another.", "This is the lowest state found from 12 collinear starts. The list's distances and energies, per Ce, are from rougher runs with fewer k-points, on the structure relaxed from parallel spins. With the full k-points, and relaxed only where that promised a gain, the best other state lies within 0.1 meV per Ce of it. The list leaves out further states, from +0.1 up."]}}